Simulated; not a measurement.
{"formula": "VFe3Si4", "space_group": "R3", "property": "electric field gradients and quadrupole couplings", "method": {"name": "r²SCAN", "program": "dft", "known_error": "In our tests on 74 crystals, none a known magnet or with a U, 83 quadrupole couplings lay typically 10% from the measured ones, but small ones can be far off, and in four salts with nearly degenerate d orbitals Fe's Mössbauer splittings were mostly 1.6 to 3 times too large."}, "notes": ["The gradients are for atoms at rest. Vzz is the tensor's principal value of largest size. A coupling is the size of eQVzz/h, for the isotope's tabulated quadrupole moment Q (Stone, IAEA, INDC(NDS)-0833, 2021). A site's number counts its element's sites in the structure's order.", "The remaining notes are on the crystal's structure and ground state.", "r²SCAN puts the magnetic metals Cr, Fe and Co too low in energy beside many of their compounds, so one that has been made can seem unstable, most of all where that element is among its competing phases.", "A non-collinear magnetic order, of which none was calculated, may be lower.", "r²SCAN can give a metal moments that are too large, or that the real one lacks, and can choose the wrong order."], "caution": "Some of these results are doubtful; see the notes after them.", "values": {"sites": {"V": {"Vzz_1e21_V_per_m2": -1.12, "asymmetry": 0.59, "Vzz_axis": "at 20° to its shortest bond (to Si)", "isotope": "51V", "quadrupole_coupling_size_MHz": 1.41, "highest_NQR_line_MHz": 0.291}, "Fe": {"Vzz_1e21_V_per_m2": -1.42, "asymmetry": 0.47}, "Si1": {"Vzz_1e21_V_per_m2": -3.74, "asymmetry": 0.04}, "Si2": {"Vzz_1e21_V_per_m2": -3.58, "asymmetry": 0.36}}}, "structure": {"cell": {"a": 6.379, "c": 7.888}, "sites": [["V", "3a", 0, 0, 0], ["Fe", "9b", 0.018, 0.267, 0.4849], ["Si", "3a", 0, 0, 0.6985], ["Si", "9b", 0.1036, 0.6977, 0.9208]], "relaxed_in": "r²SCAN", "starting_structure": "a calculated one from the Alexandria database"}, "ground_state": {"method": "r²SCAN", "program": "dft", "energy_above_hull_meV_per_atom": 74, "magnetic_order": "antiferromagnetic"}, "notes_on_the_results": {"notes": ["By Löwdin's projections, V's d orbitals hold 4.20 electrons, and dxy + dx²−y² − (dxz + dyz)/2 − dz² is −0.14, with z along the axis of Vzz. These counts move charge from anions to cations, so they compare only between sites with like neighbours, and to about 0.03 electron. A positive imbalance makes Vzz more positive, but uneven p orbitals, which aren't counted, often outweigh it.", "At Fe, Si1 and Si2, a coarser mesh of k-points may change the gradient by up to a quarter, or by 0.04 × 10²¹ V/m² where it is small.", "The gradients are those of the magnetic state, whose order, uneven filling of the orbitals or slight distortion can give a site a gradient or an asymmetry that the structure's symmetry forbids. Where it makes a site's atoms differ, the largest is given. Vzz runs from −1.42 to +1.28 at Fe and from −3.58 to −3.37 at Si2. An NQR line leaves out the hyperfine field of that order, which would split it.", "The remaining notes are on the crystal's structure and ground state.", "In its magnetic order, a distortion strains the crystal by up to 0.6% and shifts atoms by up to 0.03 Å, which is averaged out in the structure that is given."]}, "run_times": {"this_property": ["r²SCAN single point with electric field gradients, 2 runs (16 atoms, spin-polarised): 2.1 min (486 k-points) and 3.1 min (980 k-points) on 16 vCPUs (AMD EPYC).", "r²SCAN single point (16 atoms, 512 k-points, spin-polarised): 2.5 min on 16 vCPUs (AMD EPYC).", "Together these used 2.1 vCPU-hours."]}}